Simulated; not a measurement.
{"formula": "Sn3N4", "space_group": "Fd-3m", "property": "relaxed structure and ground state", "method": {"name": "B3LYP", "program": "dft", "in_general": "The crystal is relaxed with density functional theory in a plane-wave PAW code, using B3LYP, a hybrid functional that was fitted to molecules, with a fifth of exact exchange, with spin. DFT starts from a learned potential's guess (PET-MAD or PET-OMat) where that lies near the starting structure, and from the starting structure too where the guess goes far. A few collinear magnetic orders are tried wherever a moment survives, and the relaxation keeps the starting symmetry unless such an order lowers it. All this is at 0 K, for perfectly ordered crystals, without zero-point energy, spin–orbit coupling, a Hubbard U or long-range dispersion forces. Here r²SCAN relaxes each crystal first and searches its magnetic orders. B3LYP then relaxes it again on a coarser k-mesh, and its energy is corrected to the usual mesh by the change that r²SCAN shows between the two. In HSE06, where we tested it, that leaves an error of about 2 meV per atom in an insulator, and up to 20 in a metal. Where both functionals give a crystal no moments and a gap of over 0.15 eV, and r²SCAN shows that the coarser mesh displaces its structure, that is corrected in the same way."}, "values": {"volume_Å3_per_atom": 13.48, "density_g_per_cm3": 7.25, "formation_energy_eV_per_atom": 0.418, "band_gap_eV": 1.69, "least_direct_gap_eV": 1.69, "magnetic_order": "none"}, "structure": {"origin_choice": 2, "cell": {"a": 9.105}, "sites": [["Sn", "8a", 0.125, 0.125, 0.125], ["Sn", "16d", 0.5, 0.5, 0.5], ["N", "32e", 0.2591, 0.2591, 0.2591]], "relaxed_in": "B3LYP", "starting_structure": "a calculated one from the Materials Project", "before_relaxation": {"space_group": "Fd-3m", "origin_choice": 2, "cell": {"a": 9.048}, "sites": [["Sn", "8a", 0.125, 0.125, 0.125], ["Sn", "16d", 0.5, 0.5, 0.5], ["N", "32e", 0.259, 0.259, 0.259]]}}, "notes_on_the_results": {"notes": ["Relaxed Sn₃N₄: space group Fd-3m, 14 atoms in the primitive cell, 13.48 Å³ per atom, 7.25 g/cm³", "Neighbours: Sn1 has 4 N at 2.11 Å [SnN₄ tetrahedron]. Sn2 has 6 N at 2.20 Å [SnN₆ octahedron, angles 86 to 94°]. N has 4 Sn (1 at 2.11 and 3 at 2.20 Å). The shortest Sn–Sn distance is 3.22 Å.", "Formation energy: 0.418 eV per atom, from grey Sn (space group Fd-3m) and N₂ molecules.", "Magnetism: no moments.", "r²SCAN had relaxed the crystal to 13.18 Å³ per atom.", "Band gap (B3LYP): 1.69 eV, direct, at Γ. The valence bands are as high at a point near k = (0.62, 0.62, 0), to within 0.01 eV. On this structure r²SCAN's gap is 0.70 eV, and direct. Here k is in the reciprocal axes of the conventional cell."]}, "run_times": {"this_calculation": ["r²SCAN single point, 4 runs (14 atoms): from 2 s (4×4×4 k-mesh) to 9 s (6×6×6 k-mesh) on 4 vCPUs (AMD EPYC), summing to 21 s.", "r²SCAN relaxation (14 atoms, 5×5×5 k-mesh, 2 steps): 5 s on 4 vCPUs (AMD EPYC).", "B3LYP relaxation (14 atoms, 4×4×4 k-mesh, 5 steps): 50 s on 16 vCPUs (Intel Xeon).", "r²SCAN single point with band energies, 2 runs (14 atoms, 5×5×5 k-mesh): 3 s (bands at 2 k-points) and 5 s (bands at 47 k-points) on 4 vCPUs (AMD EPYC).", "B3LYP single point (14 atoms, 5×5×5 k-mesh): 14 s on 16 vCPUs (AMD EPYC).", "B3LYP single point with band energies (14 atoms, 5×5×5 k-mesh, bands at 1 k-point): 34 s on 16 vCPUs (Intel Xeon).", "Together these used 28 vCPU-minutes."]}}